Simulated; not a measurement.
{"formula": "GeI3Br", "space_group": "Pmn2_1", "property": "electric field gradients and quadrupole couplings", "method": {"name": "r²SCAN+rVV10", "program": "dft", "known_error": "In our tests on 74 crystals, 83 quadrupole couplings of various elements lay typically 10% from the measured ones, and within 25% four times in five, though small ones can be far off."}, "notes": ["The gradients are for atoms at rest. Vzz is the tensor's principal value of largest size. A coupling is the size of eQVzz/h, for the isotope's tabulated quadrupole moment Q (Stone, IAEA, INDC(NDS)-0833, 2021). A site's number counts its element's sites in the structure's order.", "Spin–orbit coupling is left out, which can move the gradients at and beside I. In our tests it moved some heavy elements' by next to nothing, and Bi's in Bi₂Se₃ by over half.", "The remaining notes are on the crystal's structure and ground state.", "With spin–orbit coupling a gap in r²SCAN+rVV10 is usually too narrow, so it needn't be nearer the real one than the gap without."], "caution": "The crystal's structure or ground state is in some doubt; see the notes after the results.", "values": {"sites": {"Ge": {"Vzz_1e21_V_per_m2": 1.4, "asymmetry": 0.74, "isotope": "73Ge", "quadrupole_coupling_size_MHz": 6.63, "highest_NQR_line_MHz": 1.05}, "I1": {"Vzz_1e21_V_per_m2": 93.6, "asymmetry": 0.05, "isotope": "127I", "quadrupole_coupling_size_MHz": 1557, "highest_NQR_line_MHz": 467}, "I2": {"Vzz_1e21_V_per_m2": 89.6, "asymmetry": 0.01, "isotope": "127I", "quadrupole_coupling_size_MHz": 1491, "highest_NQR_line_MHz": 447}, "Br": {"Vzz_1e21_V_per_m2": 56.0, "asymmetry": 0.05, "Vzz_axis": "towards a neighbouring Ge", "isotope": "79Br", "quadrupole_coupling_size_MHz": 418, "highest_NQR_line_MHz": 209}}}, "structure": {"cell": {"a": 8.488, "b": 7.155, "c": 6.809}, "sites": [["Ge", "2a", 0, 0.1678, 0], ["I", "2a", 0, 0.836, 0.1157], ["I", "4b", 0.2394, 0.3327, 0.13], ["Br", "2a", 0, 0.1861, 0.6615]], "relaxed_in": "r²SCAN+rVV10", "starting_structure": "a calculated one from the Open Quantum Materials Database"}, "ground_state": {"method": "r²SCAN+rVV10", "program": "dft", "energy_above_hull_meV_per_atom": 19, "magnetic_order": "none"}, "notes_on_the_results": {"notes": ["Among the atoms of Br, Vzz lies along 2 different directions.", "By Löwdin's projections, Br's p orbital along the axis of Vzz holds 1.41 electrons, and the two across it 1.92 each on average. These counts move charge from anions to cations, so they compare only between sites with like neighbours, and to about 0.03 electron. In our tests such counts followed large changes of a gradient, but not always those of about 10%.", "The remaining notes are on the crystal's structure and ground state.", "The crystal's relaxation began in space group P1 with 10 atoms in the primitive cell, and ended within 0.03 Å of the higher symmetry of space group Pmn2_1.", "In our tests on crystals of molecules, so narrow a gap in r²SCAN+rVV10 was typically 25 to 40% narrower than HSE06's, which may itself be too narrow."]}, "run_times": {"this_property": ["r²SCAN+rVV10 single point with electric field gradients (10 atoms, 96 k-points): 23 s on 16 vCPUs (Intel Xeon).", "r²SCAN+rVV10 single point (10 atoms, 96 k-points): 33 s on 16 vCPUs (Intel Xeon).", "Together these used 15 vCPU-minutes."]}}